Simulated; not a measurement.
{"formula": "BeSiN2", "space_group": "Pna2_1", "property": "core-level binding energy in X-ray photoemission", "of": {"line": "Be 1s"}, "method": {"name": "HSE06 without the valence electrons' spin–orbit coupling, with a core electron taken out of one atom in a supercell of 64 atoms, and the valence electrons relaxed (ΔSCF)", "program": "dft", "known_error": "In our tests without moments, this calculation in HSE06 missed 25 measured lines of B to Ti by 0.45 eV on average, mostly on the low side."}, "notes": ["The hole leaves the supercell charged. The DFT code adds 0.60 eV for its periodic images, with the electrons' permittivity of 4.2 to 4.4 that it gives in r²SCAN.", "Counted from the valence band's top, an energy tells as much of that top as of the atom's charge, and a spectrum that is counted from the Fermi level would lie higher.", "The energies are the calculation's own, with no measured line to set their scale. In the supercell, the DFT code's search for a lower state of the electrons was off. Satellites, vibrations and surfaces are left out.", "The remaining notes are on the crystal's structure and ground state.", "The gap in r²SCAN is typically 20 to 30% too narrow, by our tests."], "structure": {"cell": {"a": 4.971, "b": 5.741, "c": 4.673}, "sites": [["Be", "4a", 0.083, 0.1252, 0], ["Si", "4a", 0.0851, 0.625, -0.0003], ["N", "4a", 0.0847, 0.1281, 0.3795], ["N", "4a", 0.079, 0.6221, 0.374]], "relaxed_in": "r²SCAN", "starting_structure": "a measured one from the Crystallography Open Database"}, "values": {"binding_energy_from_the_valence_band_top_eV": 109.81, "counted_from": "the valence band's top"}, "ground_state": {"method": "r²SCAN", "program": "dft", "energy_above_hull_meV_per_atom": 0, "magnetic_order": "none"}, "notes_on_the_results": {"notes": ["The same calculation in plain r²SCAN gives 110.83 eV. Part of that difference is the core's own, and alike in all of the element's crystals."]}, "run_times": {"this_property": ["HSE06 single point (16 atoms, 32 k-points): 13 s on 16 vCPUs (AMD EPYC).", "r²SCAN DFPT permittivity and Born charges with their ground state (16 atoms, 72 k-points, 288-point k-mesh for the field's response in a reduced basis): 30 s on 16 vCPUs (AMD EPYC).", "pydefect, image-charge correction: 2 s on 4 vCPUs (AMD EPYC).", "HSE06 ΔSCF core-level binding energy from a ground state and a spin-polarised core-hole run (64 atoms, 2×2×2 k-mesh): 9.1 min on 16 vCPUs (AMD EPYC).", "r²SCAN single point (16 atoms, 32 k-points): 2 s on 4 vCPUs (AMD EPYC).", "r²SCAN ΔSCF core-level binding energy from a ground state and a spin-polarised core-hole run (64 atoms, 2×2×2 k-mesh): 40 s on 16 vCPUs (AMD EPYC).", "Together these used 2.8 vCPU-hours."]}}